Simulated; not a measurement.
{"material": "amorphous Ga₂₃La₂₂Te₅₅ oxide", "nominal_atomic_percent": {"Ga": 8.29, "La": 7.93, "O": 63.96, "Te": 19.82}, "how_its_cells_were_made": "The learned potential PET-MAD-S 1.6 cooled 6 melts of about 99 atoms (starting temperature 3300 to 3900 K) at 73 to 86 K/ps, with its pressure corrected to DFT's, to 45% of their starting temperature, and then to 300 K in a few ps. VASP, in r²SCAN+rVV10 without spin, then relaxed each glass's atoms and volume at 0 K. Springs kept the hot anions from pairing. So fast a quench leaves more disorder than a real glass has, and the composition may really crystallise or unmix.", "cell": "Number 4 of 6. One cell's values scatter about the glass's.", "atoms_in_the_cell": {"Ga": 9, "La": 7, "O": 64, "Te": 20}, "structure": {"method": "A learned potential's quench, last relaxed in r²SCAN+rVV10 by our DFT code.", "cubic_cell_side_angstrom": 11.68, "positions_angstrom": {"Ga": [[10.59, 5.75, 8.54], [0.38, 6.36, 0.36], [1.14, 4.07, 10.17], [4.75, 10.12, 0.2], [11.49, 3.92, 2.3], [11.48, 2.69, 8.11], [5.05, 5.8, 0.86], [2.78, 10.37, 7.2], [11.5, 2.72, 5.26]], "La": [[9.35, 5.19, 5.36], [3.15, 1.88, 6.22], [2.69, 7.86, 9.87], [2.56, 0.78, 10.19], [0.22, 8.15, 6.49], [6.62, 7.36, 10.05], [4.75, 4.01, 9.51]], "O": [[11.14, 6.62, 4.33], [11.32, 8.08, 11.65], [4.43, 6.94, 2.39], [1.56, 3.76, 2.86], [7.8, 5.56, 3.42], [10.49, 9.2, 4.25], [6.72, 6.85, 1.03], [7.72, 8.66, 8.31], [10.17, 1.28, 5.01], [1.11, 3.67, 0.37], [8.84, 5.27, 8.06], [10.81, 0.01, 2.73], [3.72, 11.32, 5.8], [4.16, 10.22, 8.46], [4.58, 6.0, 10.78], [5.15, 1.73, 4.95], [10.74, 0.98, 7.96], [7.11, 5.01, 10.22], [2.42, 4.49, 8.64], [1.02, 1.38, 4.63], [3.46, 2.9, 11.15], [8.02, 3.19, 5.17], [6.46, 2.44, 10.58], [1.2, 5.93, 10.49], [5.51, 6.03, 8.0], [1.08, 2.33, 9.45], [10.17, 3.18, 6.7], [11.08, 4.18, 9.32], [2.24, 7.01, 7.61], [1.89, 7.03, 1.26], [4.82, 8.66, 10.82], [10.68, 2.42, 1.51], [4.41, 3.92, 6.79], [7.7, 0.48, 4.78], [10.77, 3.86, 4.03], [8.74, 0.09, 0.99], [6.13, 10.53, 1.42], [8.06, 9.35, 11.42], [1.65, 0.21, 7.65], [4.74, 11.6, 10.76], [3.37, 10.1, 1.47], [7.09, 7.4, 5.77], [9.08, 7.57, 2.29], [6.12, 4.27, 1.15], [4.35, 1.32, 8.45], [10.7, 10.1, 7.23], [1.65, 0.53, 0.68], [3.48, 4.84, 1.51], [4.7, 8.6, 5.03], [2.21, 8.09, 3.63], [1.5, 10.74, 3.36], [1.07, 3.14, 6.66], [11.1, 7.48, 8.9], [6.25, 11.47, 6.9], [2.02, 9.99, 10.84], [9.06, 6.9, 10.54], [4.99, 5.91, 4.95], [2.09, 9.46, 5.7], [10.99, 5.56, 1.58], [0.03, 5.66, 6.98], [1.45, 9.45, 8.23], [8.16, 2.64, 1.12], [6.8, 3.42, 8.01], [9.57, 7.47, 6.56]], "Te": [[11.66, 11.43, 4.41], [10.09, 8.41, 10.27], [8.16, 3.85, 9.24], [9.34, 1.44, 2.34], [0.03, 11.08, 8.47], [1.55, 10.38, 0.98], [8.64, 1.72, 6.11], [5.83, 0.0, 5.05], [8.26, 8.78, 6.56], [5.95, 4.96, 6.54], [2.64, 3.08, 1.35], [8.25, 5.87, 1.65], [6.33, 2.44, 0.75], [3.12, 9.74, 4.12], [5.5, 11.53, 8.84], [7.94, 10.05, 1.44], [2.66, 6.31, 2.82], [10.91, 7.89, 2.99], [1.96, 5.25, 6.97], [5.86, 7.41, 4.18]]}}, "density": {"method": "The volume that VASP's r²SCAN+rVV10 gave after the learned potential's quench.", "known_error": "It was 4% from the measured density (root mean square) in 45 oxide glasses and dense films.", "g_per_cm3": 5.39}, "thermal_conductivity": {"method": "Calculated by the harmonic theory of Allen and Feldman, in r²SCAN+rVV10 without spin, by our plane-wave PAW DFT code. That relaxed the cell's atoms again at its volume, to 0.003 eV/Å, and found its force constants by perturbation theory, at 500 eV and Γ. They were interpolated to 4×4×4 wavevectors, with the long-ranged forces of the Born charges. A mode's diffusivity sums its couplings to the others by the heat flux, and we gave that sum's delta function a Gaussian's standard deviation of 0.93 meV, which is four spacings of the lower half of the modes. The modes have Bose–Einstein statistics, and the structure is frozen at every temperature. Anharmonicity, the long free paths of sound waves, any electrons' heat and a film's interfaces are left out.", "known_error": "It usually reads low, and it failed its check on films. For about 55 bulk oxide glasses at room temperature, it gave a median 0.8 of the measured value, and 0.65 to 1.1 for eight in ten. About a quarter of those were measured as diffusivities, which we multiplied by our own heat capacities. For 19 oxide and nitride films the median was 0.8 too, but that range was 0.5 to 1.6, and it predicted the changes between one laboratory's films no better than assuming none. In–Zn and In–Ga–Zn oxides read 0.45 to 0.75, and no oxide of Hf or Zr could be checked. Other temperatures are nearly unchecked, and the cold values can be much lower still, as Si₃N₄'s was at 100 K.", "at_300_k_w_per_m_k": 0.526, "along_x_y_and_z_at_300_k_w_per_m_k": [0.553, 0.531, 0.496], "by_temperature_w_per_m_k": {"100 K": 0.307, "150 K": 0.392, "200 K": 0.452, "250 K": 0.495, "300 K": 0.526, "400 K": 0.565, "500 K": 0.587, "600 K": 0.6}}, "dielectric_response": {"method": "Perturbation theory in r²SCAN+rVV10 by our DFT code, on a shifted 2×2×2 mesh, with the ions' part from the harmonic modes at Γ. One soft mode can dominate that part in a cell.", "known_error": "These weren't themselves checked against measurements. In 356 oxide cells both constants were a median 2% above those of a method in VASP, whose static constant erred by about 25% against measured oxides. That one was 1.6 to 1.8 times too high for five of nine films with much La or Zr, and only 0.4 to 0.6 of the four highest measured constants, those of Nb₂O₅, SrTa₂O₆, LaLuO₃ and a bismuth borate.", "electronic_dielectric_constant": 3.97, "static_dielectric_constant": 18.0, "mean_born_charges_e": {"Ga": 3.06, "La": 4.22, "O": -2.11, "Te": 3.9}}, "run_times": ["r²SCAN+rVV10 relaxation, perturbation theory with a field and Allen–Feldman sums in our DFT code (100 atoms): 715 s on 16 vCPUs (AMD EPYC)."]}